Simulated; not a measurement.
{"formula": "Li2MoO4", "space_group": "R-3", "property": "effective masses", "method": {"name": "r²SCAN without spin–orbit coupling or phonons, as the bare bands' conductivity masses, averaged over each edge's carriers at 300 K", "program": "The DFT code and BoltzTraP2 26.3.1"}, "notes": ["A carrier's mass is the harmonic mean over directions.", "The distance to the next band is the least at one k-point, among the states within 0.1 eV of the edge.", "A density-of-states mass gives the effective density of states at 300 K, and can lie under the conductivity mass where a band isn't parabolic.", "Coordinates of k are in the reciprocal axes of the conventional cell.", "The remaining notes are on the crystal's structure and ground state.", "In a wide-gap oxide of Ti, V, Nb, Ta, Mo or W, the gap in r²SCAN is typically 0 to 15% below the measured edge of absorption, by our tests."], "caution": "Some of these results are doubtful; see the notes after them.", "structure": {"cell": {"a": 14.309, "c": 9.535}, "sites": [["Li", "18f", 0.0191, 0.2116, 0.4138], ["Li", "18f", 0.0231, 0.2139, 0.0849], ["Mo", "18f", 0.0194, 0.215, 0.7493], ["O", "18f", 0.0014, 0.3282, 0.7482], ["O", "18f", 0.0876, 0.2138, 0.5952], ["O", "18f", 0.0896, 0.2152, 0.9028], ["O", "18f", 0.0985, 0.2086, 0.2498]], "relaxed_in": "r²SCAN", "starting_structure": "a measured one from the Crystallography Open Database"}, "values": {"electron_mass_mₑ": 38, "electron_masses_by_direction_mₑ": {"in the ab plane": 40, "along c": 34}, "electron_density_of_states_mass_mₑ": 19, "effective_density_of_conduction_states_at_300_K_per_cm3": 2.1e+21, "conduction_bottom_at": "near k = (1, −0.04, 0.01)", "distance_to_the_next_conduction_band_eV": 0.0, "hole_mass_mₑ": 13, "hole_masses_by_direction_mₑ": {"in the ab plane": 28, "along c": 6.1}, "hole_density_of_states_mass_mₑ": 12, "effective_density_of_valence_states_at_300_K_per_cm3": 1.1e+21, "valence_top_at": "Γ", "distance_to_the_next_valence_band_eV": 0.0}, "ground_state": {"method": "r²SCAN", "program": "dft", "energy_above_hull_meV_per_atom": 0, "magnetic_order": "none"}, "notes_on_the_results": {"on_the_method": {"known_error": "We have no test on bands as narrow as its electrons' and holes', whose masses depend strongly on the functional, and whose real carriers often hop as small polarons."}}, "run_times": {"this_property": ["r²SCAN single point with band energies, 6 runs (42 atoms, 3×3×3 k-mesh): from 7 s (bands at 2 k-points) to 59 s (bands at 320 k-points) on 16 vCPUs (AMD EPYC), summing to 3.2 min.", "BoltzTraP2, band interpolation and Boltzmann transport (42 atoms, 28 bands, 198 irreducible k-points): 10 s on 4 vCPUs (AMD EPYC).", "Together these used 52 vCPU-minutes."]}}